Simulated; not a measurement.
{"material": "monolayer MoSSe (S side down) on RhTe₂", "family": "contacts to monolayer semiconductors", "design": {"channel": "S-down-MoSSe", "contact": "RhTe2", "face": null}, "system": "monolayer MoSSe (S side down) on RhTe₂", "channel": "MoSSe (S side down)", "contact": "RhTe₂", "contact_structure": "1T", "contact_face": "(0001)", "method": "One unstrained sheet on a slab of the contact, relaxed in r²SCAN+rVV10 by our DFT code, with 0.1 eV of Gaussian smearing, from a structure that the learned potential PET-MAD had chosen and relaxed. The free sheet's HSE06 band edges, with spin–orbit shifts from r²SCAN in VASP, are placed by the electrostatic potential at the sheet's innermost atoms. The values are the cells' weighted mean.", "check_against_measurements": {"summary": "Against published spectra of 18 monolayers on clean conductors (such as those of Bruix et al.), hole barriers were 0.20 eV off (root mean square, and 0.64 at worst), and the change from one channel to another 0.13 eV off, while three monolayer transistors' electron barriers (Xing et al. and Liu et al.) were 0.16 to 0.63 eV under the calculated ones. The change from one contact to another is much less sure: in those spectra it was 0.23 eV off, no better than predicting no change (0.20), and in devices, mostly of thicker flakes that were calculated as one sheet, it was 0.34 eV off against 0.42, a gain that rests on one laboratory's series, with only 5 of 14 large calculated changes measured at half their size or more. One more measured contact gave no result, as its relaxation didn't settle. A later comparison, with one spectrum each of MoSSe, WSSe, PtTe₂, phosphorene, arsenene and PbI₂ (such as that of Sakano et al.), was worse: their hole barriers were 0.38 eV off (0.73 for phosphorene), and a change of channel 0.41 eV, against 0.73 for predicting none. Beyond those, only the dichalcogenides of Mo and W, PtSe₂, InSe and GaSe were compared. The other properties, the metallic compounds and most of the other contacts weren't.", "properties": {"electron barrier": {"bar": "missed, with an error of 0.23 eV in a change of contact in spectra, against 0.20 for predicting no change, though it met the bar in devices and, over all the spectra, for a change of channel", "least_change_taken_as_resolved": "0.45 eV"}, "hole barrier": {"bar": "missed, with an error of 0.23 eV in a change of contact in spectra, against 0.20 for predicting no change, though it met the bar in devices and, over all the spectra, for a change of channel", "least_change_taken_as_resolved": "0.45 eV"}}, "failed": {"a barrier's change between two contacts, against spectra": "an error in a change of 0.23 eV, against a bar of 0.40 and 0.20 for predicting no change, though it beat that against devices"}}, "limits": "This is an ideal, clean and static contact to an undoped sheet, unlike a metal that is evaporated straight onto one. The free sheet's edges are moved rigidly, which leaves out the contact's screening of the gap and the mixing of their states. Barriers read from transistors can be far lower. Only pure Fe, Co and Ni have spin, and no charge density wave is looked for, though a contact's free top layer can relax into one. The sheet can shift one thin slab's work function by up to about 0.3 eV.", "notes": ["its edges are moved with the potential at its middle, so once carriers enter a band that lies on one side, the barriers can be off by about 0.3 eV"], "definitions": "The electron barrier is the sheet's conduction edge less the Fermi level, and the hole barrier the Fermi level less its valence edge. The spacing is between the two facing planes of atoms. The work of separation parts the two without letting either relax.", "free_sheet": {"structure": "Janus 2H", "lattice_A": [3.237, 3.237], "ionisation_energy_eV": 6.376, "electron_affinity_eV": 4.429}, "values": {"electron_barrier_eV": 0.583, "hole_barrier_eV": 1.364, "work_function_of_slab_underside_eV": 5.198, "vacuum_level_change_on_adding_sheet_eV": -0.913, "rigid_work_of_separation_J_per_m2": 0.322, "spacing_between_outer_planes_A": 3.294}, "cells": [{"contact_thickness": "2 layers", "contact_strains": [-0.0019, -0.0019], "area_A2": 172.38, "weight": 1, "values": {"electron_barrier_eV": 0.583, "hole_barrier_eV": 1.364, "work_function_of_slab_underside_eV": 5.198, "vacuum_level_change_on_adding_sheet_eV": -0.913, "rigid_work_of_separation_J_per_m2": 0.322, "spacing_between_outer_planes_A": 3.294}, "largest_force_eV_per_A": 0.015, "structure_from_learned_potential": {"cell_A": [[-1.618, -14.015, 0.0], [11.328, -8.409, 0.0], [0.0, 0.0, 28.778]], "symbols": ["Mo", "S", "Se", "Mo", "S", "Se", "Mo", "S", "Se", "Mo", "S", "Se", "Mo", "S", "Se", "Mo", "S", "Se", "Mo", "S", "Se", "Mo", "S", "Se", "Mo", "S", "Se", "Mo", "S", "Se", "Mo", "S", "Se", "Mo", "S", "Se", "Mo", "S", "Se", "Mo", "S", "Se", "Mo", "S", "Se", "Mo", "S", "Se", "Mo", "S", "Se", "Mo", "S", "Se", "Mo", "S", "Se", "Te", "Te", "Te", "Te", "Te", "Te", "Te", "Te", "Te", "Te", "Te", "Te", "Te", "Rh", "Rh", "Rh", "Rh", "Rh", "Rh", "Rh", "Rh", "Rh", "Rh", "Rh", "Rh", "Rh", "Te", "Te", "Te", "Te", "Te", "Te", "Te", "Te", "Te", "Te", "Te", "Te", "Te", "Te", "Te", "Te", "Te", "Te", "Te", "Te", "Te", "Te", "Te", "Te", "Te", "Te", "Rh", "Rh", "Rh", "Rh", "Rh", "Rh", "Rh", "Rh", "Rh", "Rh", "Rh", "Rh", "Rh", "Te", "Te", "Te", "Te", "Te", "Te", "Te", "Te", "Te", "Te", "Te", "Te", "Te"], "positions_A": [[7.97, -33.468, 20.09], [7.976, -31.59, 18.572], [7.974, -31.598, 21.776], [6.352, -30.668, 20.097], [6.338, -28.8, 18.575], [6.344, -28.796, 21.775], [4.724, -27.863, 20.091], [4.739, -25.99, 18.562], [4.735, -25.996, 21.775], [12.826, -36.272, 20.092], [12.831, -34.404, 18.562], [12.825, -34.407, 21.776], [11.205, -33.475, 20.092], [11.209, -31.612, 18.565], [11.204, -31.607, 21.777], [9.593, -30.664, 20.091], [9.584, -28.792, 18.56], [9.585, -28.796, 21.773], [7.965, -27.864, 20.09], [7.97, -25.999, 18.558], [7.968, -26.0, 21.776], [6.353, -25.06, 20.092], [6.348, -23.188, 18.563], [6.351, -23.191, 21.777], [4.735, -22.254, 20.097], [4.722, -20.385, 18.564], [4.729, -20.386, 21.776], [14.445, -33.475, 20.097], [14.444, -31.6, 18.587], [14.443, -31.602, 21.778], [12.818, -30.669, 20.098], [12.82, -28.806, 18.564], [12.82, -28.8, 21.777], [11.206, -27.865, 20.092], [11.222, -25.992, 18.574], [11.212, -25.996, 21.776], [9.588, -25.07, 20.095], [9.585, -23.206, 18.578], [9.583, -23.199, 21.777], [7.967, -22.259, 20.093], [7.976, -20.392, 18.559], [7.971, -20.39, 21.773], [6.351, -19.462, 20.09], [6.36, -17.595, 18.572], [6.352, -17.593, 21.775], [4.733, -16.656, 20.09], [4.727, -14.791, 18.559], [4.731, -14.787, 21.773], [14.437, -27.863, 20.092], [14.444, -25.993, 18.559], [14.445, -25.995, 21.777], [12.831, -25.057, 20.095], [12.815, -23.18, 18.578], [12.823, -23.187, 21.776], [11.199, -22.254, 20.098], [11.2, -20.39, 18.561], [11.202, -20.387, 21.778], [0.034, 0.052, 15.261], [0.494, -3.858, 15.277], [1.026, -7.737, 15.298], [4.143, -5.35, 15.28], [1.508, -11.616, 15.283], [4.626, -9.25, 15.231], [7.746, -6.882, 15.298], [2.035, -15.525, 15.27], [5.128, -13.118, 15.301], [8.244, -10.767, 15.278], [5.605, -16.998, 15.265], [8.763, -14.63, 15.262], [9.232, -18.536, 15.273], [1.393, -1.776, 13.896], [1.891, -5.652, 13.901], [2.37, -9.533, 13.876], [5.513, -7.154, 13.885], [2.889, -13.42, 13.9], [6.003, -11.058, 13.875], [9.112, -8.676, 13.89], [3.385, -17.307, 13.844], [6.505, -14.911, 13.896], [9.604, -12.55, 13.852], [6.98, -18.808, 13.894], [10.117, -16.453, 13.89], [-0.713, -11.897, 13.855], [0.656, -13.708, 12.5], [2.75, -3.569, 12.493], [3.262, -7.44, 12.508], [6.381, -5.083, 12.473], [3.752, -11.334, 12.504], [6.876, -8.957, 12.501], [8.357, -20.597, 12.504], [4.266, -15.199, 12.501], [7.364, -12.841, 12.474], [10.488, -10.458, 12.492], [7.866, -16.719, 12.516], [-0.342, -5.95, 12.506], [0.15, -9.813, 12.466], [0.0, 0.0, 9.788], [0.498, -3.881, 9.788], [0.996, -7.762, 9.788], [4.108, -5.39, 9.788], [1.494, -11.643, 9.788], [4.606, -9.272, 9.788], [7.718, -6.9, 9.788], [1.992, -15.524, 9.788], [5.104, -13.153, 9.788], [8.216, -10.781, 9.788], [5.602, -17.034, 9.788], [8.714, -14.662, 9.788], [9.212, -18.543, 9.788], [1.369, -1.797, 8.415], [1.867, -5.678, 8.415], [2.365, -9.559, 8.415], [5.477, -7.187, 8.415], [2.863, -13.44, 8.415], [5.975, -11.068, 8.415], [9.088, -8.697, 8.415], [3.361, -17.321, 8.415], [6.473, -14.95, 8.415], [9.586, -12.578, 8.415], [6.971, -18.831, 8.415], [10.083, -16.459, 8.415], [-0.747, -11.931, 8.415], [0.622, -13.728, 7.0], [2.739, -3.594, 7.0], [3.237, -7.475, 7.0], [6.349, -5.103, 7.0], [3.735, -11.356, 7.0], [6.847, -8.984, 7.0], [8.341, -20.627, 7.0], [4.232, -15.237, 7.0], [7.345, -12.865, 7.0], [10.457, -10.493, 7.0], [7.843, -16.746, 7.0], [-0.374, -5.965, 7.0], [0.124, -9.846, 7.0]]}, "structure_after_dft": {"cell_A": [[-1.618, -14.015, 0.0], [11.328, -8.409, 0.0], [0.0, 0.0, 28.778]], "symbols": ["Mo", "S", "Se", "Mo", "S", "Se", "Mo", "S", "Se", "Mo", "S", "Se", "Mo", "S", "Se", "Mo", "S", "Se", "Mo", "S", "Se", "Mo", "S", "Se", "Mo", "S", "Se", "Mo", "S", "Se", "Mo", "S", "Se", "Mo", "S", "Se", "Mo", "S", "Se", "Mo", "S", "Se", "Mo", "S", "Se", "Mo", "S", "Se", "Mo", "S", "Se", "Mo", "S", "Se", "Mo", "S", "Se", "Te", "Te", "Te", "Te", "Te", "Te", "Te", "Te", "Te", "Te", "Te", "Te", "Te", "Rh", "Rh", "Rh", "Rh", "Rh", "Rh", "Rh", "Rh", "Rh", "Rh", "Rh", "Rh", "Rh", "Te", "Te", "Te", "Te", "Te", "Te", "Te", "Te", "Te", "Te", "Te", "Te", "Te", "Te", "Te", "Te", "Te", "Te", "Te", "Te", "Te", "Te", "Te", "Te", "Te", "Te", "Rh", "Rh", "Rh", "Rh", "Rh", "Rh", "Rh", "Rh", "Rh", "Rh", "Rh", "Rh", "Rh", "Te", "Te", "Te", "Te", "Te", "Te", "Te", "Te", "Te", "Te", "Te", "Te", "Te"], "positions_A": [[7.973, -33.463, 20.068], [7.978, -31.587, 18.556], [7.98, -31.596, 21.765], [6.357, -30.664, 20.081], [6.344, -28.799, 18.562], [6.351, -28.793, 21.767], [4.731, -27.86, 20.07], [4.742, -25.988, 18.543], [4.74, -25.991, 21.762], [12.83, -36.271, 20.067], [12.834, -34.401, 18.543], [12.83, -34.405, 21.761], [11.21, -33.474, 20.07], [11.214, -31.609, 18.546], [11.21, -31.604, 21.763], [9.598, -30.662, 20.069], [9.587, -28.793, 18.538], [9.592, -28.794, 21.758], [7.969, -27.864, 20.069], [7.976, -25.996, 18.541], [7.973, -25.997, 21.762], [6.359, -25.056, 20.069], [6.353, -23.186, 18.543], [6.358, -23.188, 21.761], [4.738, -22.252, 20.074], [4.727, -20.384, 18.546], [4.734, -20.384, 21.762], [14.45, -33.468, 20.074], [14.449, -31.598, 18.571], [14.448, -31.599, 21.769], [12.827, -30.668, 20.076], [12.825, -28.804, 18.546], [12.824, -28.796, 21.762], [11.21, -27.861, 20.064], [11.224, -25.987, 18.555], [11.216, -25.996, 21.764], [9.595, -25.066, 20.075], [9.592, -23.204, 18.561], [9.587, -23.194, 21.766], [7.974, -22.256, 20.066], [7.978, -20.386, 18.537], [7.975, -20.388, 21.758], [6.355, -19.458, 20.068], [6.366, -17.59, 18.558], [6.356, -17.591, 21.766], [4.741, -16.653, 20.07], [4.736, -14.788, 18.541], [4.735, -14.783, 21.761], [14.441, -27.86, 20.07], [14.449, -25.99, 18.54], [14.45, -25.993, 21.763], [12.834, -25.053, 20.075], [12.819, -23.181, 18.56], [12.829, -23.185, 21.766], [11.203, -22.254, 20.077], [11.204, -20.388, 18.543], [11.206, -20.384, 21.764], [0.037, 0.046, 15.243], [0.486, -3.861, 15.257], [1.016, -7.745, 15.278], [4.141, -5.36, 15.264], [1.508, -11.62, 15.267], [4.618, -9.259, 15.201], [7.742, -6.891, 15.286], [2.026, -15.536, 15.244], [5.122, -13.129, 15.286], [8.235, -10.776, 15.267], [5.596, -17.002, 15.242], [8.756, -14.641, 15.232], [9.224, -18.548, 15.249], [1.387, -1.781, 13.901], [1.885, -5.656, 13.918], [2.361, -9.539, 13.883], [5.51, -7.159, 13.895], [2.884, -13.425, 13.912], [6.0, -11.069, 13.889], [9.11, -8.683, 13.913], [3.378, -17.315, 13.856], [6.494, -14.916, 13.902], [9.595, -12.553, 13.868], [6.97, -18.817, 13.906], [10.112, -16.463, 13.897], [-0.713, -11.902, 13.869], [0.65, -13.716, 12.503], [2.744, -3.581, 12.497], [3.256, -7.446, 12.516], [6.371, -5.092, 12.476], [3.747, -11.343, 12.51], [6.875, -8.97, 12.512], [8.354, -20.608, 12.515], [4.256, -15.212, 12.504], [7.36, -12.85, 12.476], [10.479, -10.468, 12.497], [7.857, -16.731, 12.52], [-0.35, -5.957, 12.513], [0.143, -9.825, 12.466], [0.0, 0.0, 9.835], [0.498, -3.881, 9.835], [0.996, -7.762, 9.835], [4.108, -5.39, 9.835], [1.494, -11.643, 9.835], [4.606, -9.272, 9.835], [7.718, -6.9, 9.835], [1.992, -15.524, 9.835], [5.104, -13.153, 9.835], [8.216, -10.781, 9.835], [5.602, -17.034, 9.835], [8.714, -14.662, 9.835], [9.212, -18.543, 9.835], [1.369, -1.797, 8.473], [1.867, -5.678, 8.473], [2.365, -9.559, 8.473], [5.477, -7.187, 8.473], [2.863, -13.44, 8.473], [5.975, -11.068, 8.473], [9.088, -8.697, 8.473], [3.361, -17.321, 8.473], [6.473, -14.95, 8.473], [9.586, -12.578, 8.473], [6.971, -18.831, 8.473], [10.083, -16.459, 8.473], [-0.747, -11.931, 8.473], [0.622, -13.728, 7.06], [2.739, -3.594, 7.06], [3.237, -7.475, 7.06], [6.349, -5.103, 7.06], [3.735, -11.356, 7.06], [6.847, -8.984, 7.06], [8.341, -20.627, 7.06], [4.232, -15.237, 7.06], [7.345, -12.865, 7.06], [10.457, -10.493, 7.06], [7.843, -16.746, 7.06], [-0.374, -5.965, 7.06], [0.124, -9.846, 7.06]]}}], "notes_on_the_results": {"notes": ["the sheet is polar, so its ionisation energy and affinity are those of the side that faces the contact; on the free sheet's far side the vacuum level differs from that side's by −0.74 eV, in r²SCAN"]}, "run_times": ["starting structure from the learned potential PET-MAD (135 atoms): 87 s on 16 vCPUs (AMD EPYC).", "r²SCAN+rVV10 relaxation in our DFT code (135 atoms): 1,377 s on 60 vCPUs (Intel Xeon).", "r²SCAN+rVV10 single point in our DFT code (135 atoms): 318 s on 60 vCPUs (Intel Xeon).", "r²SCAN+rVV10 single points on the whole and its two parts in our DFT code (135 atoms): 357 s on 60 vCPUs (AMD EPYC)."]}